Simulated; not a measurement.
{"formula": "SrV13O18", "space_group": "P1", "property": "electric field gradients and quadrupole couplings", "method": {"name": "r²SCAN+U (U = 1 eV on V)", "program": "dft", "known_error": "In our tests on 74 crystals, none a known magnet or with a U, 83 quadrupole couplings lay typically 10% from the measured ones, but small ones can be far off, and in four salts with nearly degenerate d orbitals Fe's Mössbauer splittings were mostly 1.6 to 3 times too large."}, "notes": ["The gradients are for atoms at rest. Vzz is the tensor's principal value of largest size. A coupling is the size of eQVzz/h, for the isotope's tabulated quadrupole moment Q (Stone, IAEA, INDC(NDS)-0833, 2021). A site's number counts its element's sites in the structure's order.", "The gradients are those of the magnetic state, whose order, uneven filling of the orbitals or slight distortion can give a site a gradient or an asymmetry that the structure's symmetry forbids. Where it makes a site's atoms differ, the largest is given. An NQR line leaves out the hyperfine field of that order, which would split it.", "The remaining notes are on the crystal's structure and ground state.", "In our tests on oxides, the gap in r²SCAN with a U missed measured ones by 0.5 eV on average, and was about as often too wide as too narrow.", "r²SCAN+U can choose the wrong magnetic order, or give one to a crystal that really has none.", "With a U, an order of the d orbitals can distort a crystal far more than it really does."], "caution": "Some of these results are doubtful; see the notes after them.", "values": {"sites": {"Sr": {"Vzz_1e21_V_per_m2": 1.5, "asymmetry": 0.46, "isotope": "87Sr", "quadrupole_coupling_size_MHz": 11.1, "highest_NQR_line_MHz": 1.81}, "V1": {"Vzz_1e21_V_per_m2": -1.37, "asymmetry": 0.82, "Vzz_axis": "towards a neighbouring O", "isotope": "51V", "quadrupole_coupling_size_MHz": 1.72, "highest_NQR_line_MHz": 0.342}, "V2": {"Vzz_1e21_V_per_m2": -3.54, "asymmetry": 0.32, "Vzz_axis": "towards a neighbouring O", "isotope": "51V", "quadrupole_coupling_size_MHz": 4.45, "highest_NQR_line_MHz": 0.943}, "V3": {"Vzz_1e21_V_per_m2": -6.16, "asymmetry": 0.55, "Vzz_axis": "towards a neighbouring O", "isotope": "51V", "quadrupole_coupling_size_MHz": 7.75, "highest_NQR_line_MHz": 1.61}, "V4": {"Vzz_1e21_V_per_m2": -5.5, "asymmetry": 0.74, "Vzz_axis": "towards a neighbouring O", "isotope": "51V", "quadrupole_coupling_size_MHz": 6.91, "highest_NQR_line_MHz": 1.4}, "V5": {"Vzz_1e21_V_per_m2": -3.84, "asymmetry": 0.91, "Vzz_axis": "towards a neighbouring O", "isotope": "51V", "quadrupole_coupling_size_MHz": 4.83, "highest_NQR_line_MHz": 0.941}, "V6": {"Vzz_1e21_V_per_m2": -2.99, "asymmetry": 0.9, "Vzz_axis": "towards a neighbouring O", "isotope": "51V", "quadrupole_coupling_size_MHz": 3.76, "highest_NQR_line_MHz": 0.736}, "V7": {"Vzz_1e21_V_per_m2": -7.84, "asymmetry": 0.26, "Vzz_axis": "towards a neighbouring O", "isotope": "51V", "quadrupole_coupling_size_MHz": 9.86, "highest_NQR_line_MHz": 2.1}, "V8": {"Vzz_1e21_V_per_m2": -4.36, "asymmetry": 0.45, "Vzz_axis": "towards a neighbouring O", "isotope": "51V", "quadrupole_coupling_size_MHz": 5.49, "highest_NQR_line_MHz": 1.15}, "V9": {"Vzz_1e21_V_per_m2": -1.57, "asymmetry": 0.35, "Vzz_axis": "towards a neighbouring O", "isotope": "51V", "quadrupole_coupling_size_MHz": 1.97, "highest_NQR_line_MHz": 0.417}, "V10": {"Vzz_1e21_V_per_m2": -9.62, "asymmetry": 0.24, "Vzz_axis": "towards a neighbouring O", "isotope": "51V", "quadrupole_coupling_size_MHz": 12.1, "highest_NQR_line_MHz": 2.58}, "V11": {"Vzz_1e21_V_per_m2": -6.04, "asymmetry": 0.21, "Vzz_axis": "towards a neighbouring O", "isotope": "51V", "quadrupole_coupling_size_MHz": 7.6, "highest_NQR_line_MHz": 1.62}, "V12": {"Vzz_1e21_V_per_m2": -3.68, "asymmetry": 0.52, "Vzz_axis": "towards a neighbouring O", "isotope": "51V", "quadrupole_coupling_size_MHz": 4.63, "highest_NQR_line_MHz": 0.964}, "V13": {"Vzz_1e21_V_per_m2": -2.81, "asymmetry": 0.47, "Vzz_axis": "towards a neighbouring O", "isotope": "51V", "quadrupole_coupling_size_MHz": 3.54, "highest_NQR_line_MHz": 0.74}, "O1": {"Vzz_1e21_V_per_m2": -1.73, "asymmetry": 0.51, "isotope": "17O", "quadrupole_coupling_size_MHz": 1.07, "highest_NQR_line_MHz": 0.307}, "O2": {"Vzz_1e21_V_per_m2": -2.12, "asymmetry": 0.73, "isotope": "17O", "quadrupole_coupling_size_MHz": 1.31, "highest_NQR_line_MHz": 0.362}, "O3": {"Vzz_1e21_V_per_m2": -1.48, "asymmetry": 0.9, "isotope": "17O", "quadrupole_coupling_size_MHz": 0.916, "highest_NQR_line_MHz": 0.246}, "O4": {"Vzz_1e21_V_per_m2": -1.34, "asymmetry": 0.65, "isotope": "17O", "quadrupole_coupling_size_MHz": 0.83, "highest_NQR_line_MHz": 0.233}, "O5": {"Vzz_1e21_V_per_m2": 2.19, "asymmetry": 0.28, "isotope": "17O", "quadrupole_coupling_size_MHz": 1.36, "highest_NQR_line_MHz": 0.401}, "O6": {"Vzz_1e21_V_per_m2": 2.3, "asymmetry": 0.55, "isotope": "17O", "quadrupole_coupling_size_MHz": 1.43, "highest_NQR_line_MHz": 0.407}, "O7": {"Vzz_1e21_V_per_m2": -3.14, "asymmetry": 0.57, "isotope": "17O", "quadrupole_coupling_size_MHz": 1.95, "highest_NQR_line_MHz": 0.553}, "O8": {"Vzz_1e21_V_per_m2": -3.66, "asymmetry": 0.37, "isotope": "17O", "quadrupole_coupling_size_MHz": 2.26, "highest_NQR_line_MHz": 0.662}, "O9": {"Vzz_1e21_V_per_m2": 2.41, "asymmetry": 0.5, "isotope": "17O", "quadrupole_coupling_size_MHz": 1.49, "highest_NQR_line_MHz": 0.428}, "O10": {"Vzz_1e21_V_per_m2": 2.56, "asymmetry": 0.09, "isotope": "17O", "quadrupole_coupling_size_MHz": 1.58, "highest_NQR_line_MHz": 0.474}, "O11": {"Vzz_1e21_V_per_m2": -2.93, "asymmetry": 0.18, "isotope": "17O", "quadrupole_coupling_size_MHz": 1.81, "highest_NQR_line_MHz": 0.54}, "O12": {"Vzz_1e21_V_per_m2": -3.61, "asymmetry": 0.39, "isotope": "17O", "quadrupole_coupling_size_MHz": 2.23, "highest_NQR_line_MHz": 0.651}, "O13": {"Vzz_1e21_V_per_m2": -1.33, "asymmetry": 0.93, "isotope": "17O", "quadrupole_coupling_size_MHz": 0.821, "highest_NQR_line_MHz": 0.22}, "O14": {"Vzz_1e21_V_per_m2": -1.32, "asymmetry": 0.41, "isotope": "17O", "quadrupole_coupling_size_MHz": 0.819, "highest_NQR_line_MHz": 0.238}, "O15": {"Vzz_1e21_V_per_m2": 2.7, "asymmetry": 0.22, "isotope": "17O", "quadrupole_coupling_size_MHz": 1.67, "highest_NQR_line_MHz": 0.496}, "O16": {"Vzz_1e21_V_per_m2": 1.68, "asymmetry": 0.73, "isotope": "17O", "quadrupole_coupling_size_MHz": 1.04, "highest_NQR_line_MHz": 0.287}, "O17": {"Vzz_1e21_V_per_m2": -1.65, "asymmetry": 0.46, "isotope": "17O", "quadrupole_coupling_size_MHz": 1.02, "highest_NQR_line_MHz": 0.295}, "O18": {"Vzz_1e21_V_per_m2": -2.45, "asymmetry": 0.3, "isotope": "17O", "quadrupole_coupling_size_MHz": 1.51, "highest_NQR_line_MHz": 0.447}}}, "structure": {"cell": {"a": 7.179, "b": 7.767, "c": 7.77, "alpha": 111.02, "beta": 107.81, "gamma": 107.75}, "sites": [["Sr", "1a", 0, 0, 0], ["V", "1a", 0.0894, 0.51, 0.2054], ["V", "1a", 0.1361, 0.1824, 0.6928], ["V", "1a", 0.2543, 0.5763, 0.6575], ["V", "1a", 0.3608, 0.9481, 0.5971], ["V", "1a", 0.4103, 0.6282, 0.063], ["V", "1a", 0.45, 0.3122, 0.5231], ["V", "1a", 0.516, 0.0026, 0.0129], ["V", "1a", 0.5785, 0.6717, 0.5002], ["V", "1a", 0.6165, 0.3571, 0.9593], ["V", "1a", 0.6727, 0.0463, 0.4326], ["V", "1a", 0.7902, 0.4242, 0.3832], ["V", "1a", 0.8927, 0.7987, 0.3231], ["V", "1a", 0.9397, 0.4815, 0.8231], ["O", "1a", 0.0736, 0.6715, 0.4744], ["O", "1a", 0.1192, 0.3592, 0.9521], ["O", "1a", 0.1769, 0.0427, 0.4338], ["O", "1a", 0.2338, 0.7396, 0.9133], ["O", "1a", 0.2777, 0.433, 0.3894], ["O", "1a", 0.3294, 0.0912, 0.8521], ["O", "1a", 0.4023, 0.7843, 0.344], ["O", "1a", 0.4137, 0.4508, 0.7929], ["O", "1a", 0.5191, 0.1736, 0.2869], ["O", "1a", 0.5295, 0.8353, 0.7448], ["O", "1a", 0.6177, 0.5426, 0.2331], ["O", "1a", 0.6348, 0.2094, 0.6827], ["O", "1a", 0.6959, 0.902, 0.1775], ["O", "1a", 0.7566, 0.5627, 0.638], ["O", "1a", 0.8025, 0.2572, 0.1209], ["O", "1a", 0.8467, 0.925, 0.5754], ["O", "1a", 0.9043, 0.6285, 0.0694], ["O", "1a", 0.9547, 0.3127, 0.5569]], "relaxed_in": "r²SCAN+U (U = 1 eV on V)", "starting_structure": "a calculated one from the Materials Project"}, "ground_state": {"method": "r²SCAN+U", "program": "dft", "energy_above_hull_meV_per_atom": 3, "magnetic_order": "antiferromagnetic"}, "notes_on_the_results": {"notes": ["By Löwdin's projections, V10's d orbitals hold 3.37 electrons, and dxy + dx²−y² − (dxz + dyz)/2 − dz² is −0.66, with z along the axis of Vzz; V3's d orbitals hold 3.44 electrons, and dxy + dx²−y² − (dxz + dyz)/2 − dz² is −0.48, with z along the axis of Vzz; V7's d orbitals hold 3.39 electrons, and dxy + dx²−y² − (dxz + dyz)/2 − dz² is −0.56, with z along the axis of Vzz. These counts move charge from anions to cations, so they compare only between sites with like neighbours, and to about 0.03 electron. A positive imbalance makes Vzz more positive, but uneven p orbitals, which aren't counted, often outweigh it.", "Where the asymmetry is near 1, Vzz's sign and axis say little.", "The remaining notes are on the crystal's structure and ground state.", "The crystal's relaxation began in space group R-3 with 32 atoms in the primitive cell, and didn't keep that symmetry.", "The electrons with a U may settle in several states, and this is the lowest that a search found in this cell."]}, "run_times": {"this_property": ["r²SCAN+U single point with electric field gradients (64 atoms, 75 k-points, spin-polarised): 20 min on 16 vCPUs (AMD EPYC).", "r²SCAN+U single point (64 atoms, 75 k-points, spin-polarised): 22 min on 16 vCPUs (AMD EPYC).", "Together these used 11 vCPU-hours."]}}